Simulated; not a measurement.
{"formula": "RbInSnCl4", "space_group": "I4mm", "property": "spin–orbit splittings at the band edges", "method": {"name": "r²SCAN with spin–orbit coupling", "program": "dft", "known_error": "In our tests on 11 semiconductors with no atom heavier than tellurium, r²SCAN's split-off energies were typically 5% under the measured ones (in Carrier and Wei, arXiv:cond-mat/0403409), while its gaps are usually too narrow, and its spin splittings have had only one test against measurement (Sakano et al., arXiv:1205.3005)."}, "notes": ["The bands, and so the gap, were made self-consistent with spin–orbit coupling, with no atom moved.", "Coordinates of k are in the reciprocal axes of the conventional cell.", "The remaining notes are on the crystal's structure and ground state.", "The gap of a halide in r²SCAN+rVV10 is typically 25 to 35% too narrow, by our tests.", "With spin–orbit coupling a gap in r²SCAN+rVV10 is usually too narrow, so it needn't be nearer the real one than the gap without."], "structure": {"cell": {"a": 5.479, "c": 16.028}, "sites": [["Rb", "2a", 0, 0, 0], ["In", "2a", 0, 0, 0.2797], ["Sn", "2a", 0, 0, 0.637], ["Cl", "2a", 0, 0, 0.4466], ["Cl", "2a", 0, 0, 0.8009], ["Cl", "4b", 0, 0.5, 0.1288]], "relaxed_in": "r²SCAN+rVV10", "starting_structure": "a calculated one from the Alexandria database"}, "values": {"r²SCAN_gap_without_the_coupling_eV": 1.71, "r²SCAN_gap_with_the_coupling_eV": 1.49, "valence_top_at": "zone-boundary point k = (0.5, 0.5, 0.5)", "conduction_bottom_at": "zone-boundary point k = (0.5, 0.5, 0.5)", "valence_spin_splitting_meV": 0, "conduction_spin_splitting_meV": 0}, "ground_state": {"method": "r²SCAN+rVV10", "program": "dft", "energy_above_hull_meV_per_atom": 141, "magnetic_order": "none"}, "notes_on_the_results": {"notes": ["Without the coupling, the conduction edge at the zone-boundary point k = (0.5, 0.5, 0) has three levels within 868 meV. With it, the second pair of levels there lies 361 meV higher than the first, and the third 1.07 eV higher. The closest fit to one threefold level has a split-off energy of 453 meV. That doesn't count as a value, since levels so far apart may be unrelated, and fit by chance.", "Without the coupling, the valence edge isn't a threefold level that lies clear of the other bands, so it gets no split-off energy.", "Spins at the valence edge: the band's two branches lie within 1 meV of each other. The edge is a valley away from the k-points at which time reversal makes them meet, so it has no linear coefficient. Of such points the band comes nearest to the edge at the zone-boundary point k = (0.5, 0.5, 0), 4.0 meV lower, near which its branches part by 2αk, with α of 0.17 eV Å across [0 0 1] and next to nothing along it.", "Spins at the conduction edge: the band's two branches lie within 1 meV of each other. The edge is a valley away from the k-points at which time reversal makes them meet, so it has no linear coefficient. Of such points the band comes nearest to the edge at the zone-boundary point k = (0.5, 0.5, 0), 0.7 meV higher, near which its branches part by 2αk, with α of 0.17 eV Å along [1 1 0], 0.14 along [1 −1 0], and next to nothing at right angles to both."]}, "run_times": {"this_property": ["r²SCAN single point, 2 runs (7 atoms): 5 s (36 k-points) and 6 s (147 k-points) on 4 vCPUs (Intel Xeon).", "r²SCAN single point with band energies, 4 runs (7 atoms, 36 k-points): from 6 s (bands at 12 k-points) to 11 s (bands at 52 k-points) on 4 vCPUs (Intel Xeon), summing to 35 s.", "r²SCAN+SOC single point with band energies (7 atoms, 36 k-points, with a search for the band edges over many further k-points): 15 s on 16 vCPUs (Intel Xeon).", "Together these used 7.1 vCPU-minutes."]}}